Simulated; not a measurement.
{"formula": "La2Ag2O2TeSe", "space_group": "P4mm", "property": "Pockels effect", "method": {"name": "r²SCAN perturbation theory for χ⁽²⁾, the Raman tensors, the Born charges and the vibrations at Γ, in a clamped cell at 0 K and at low optical frequency", "program": "The DFT code, with our own scripts for combining those by Veithen, Gonze and Ghosez's formula", "known_error": "In our tests on ten bulk crystals with gaps over 1.5 eV in r²SCAN, a main entry was typically 16% from the measured one and 0.6 to 1.3 times it, but three or four times off against films of AlN and GaN, and other entries were rougher."}, "notes": ["r is in Voigt's notation, with x, y and z along a, b and c. Symmetry gives the entries that aren't listed, and all change sign in the inverted crystal.", "Each largest value is over all polarisations of the light and directions of the field. The field's sense, which isn't given, is the one that makes r positive, and its parts' signs follow that.", "A field E changes the refractive index n by −n³rE/2.", "The values leave out spin–orbit coupling.", "The remaining notes are on the crystal's structure and ground state.", "r²SCAN puts Cu's and Ag's filled d levels too high, so such a compound's gap is typically 0.6 to 1.1 eV too narrow, and can close.", "With spin–orbit coupling a gap in r²SCAN is usually too narrow, so it needn't be nearer the real one than the gap without."], "structure": {"cell": {"a": 4.183, "c": 9.701}, "sites": [["Ag", "2c", 0.5, 0, 0], ["La", "1a", 0, 0, 0.3555], ["La", "1b", 0.5, 0.5, 0.5995], ["O", "2c", 0.5, 0, 0.4788], ["Te", "1a", 0, 0, 0.7943], ["Se", "1b", 0.5, 0.5, 0.1888]], "relaxed_in": "r²SCAN", "starting_structure": "a calculated one from the Open Quantum Materials Database"}, "values": {"largest_r_pm_per_V": 1.15, "largest_n3r_pm_per_V": 20.7, "largest_n3r_over_the_permittivity_along_the_field_pm_per_V": 1.25, "of_the_largest_r": {"light_polarised": "along c", "field": "along c", "electrons_part_pm_per_V": 0.22, "ions_part_pm_per_V": 0.93, "clamped_permittivity_along_the_field": 16.6, "vibrations_that_give_most": [{"frequency_cm-1": 146, "part_pm_per_V": 0.96, "kinetic_energy": "74% on Se and 11% on La"}, {"frequency_cm-1": 128, "part_pm_per_V": -0.64, "kinetic_energy": "60% on Te and 35% on Ag"}, {"frequency_cm-1": 79, "part_pm_per_V": 0.4, "kinetic_energy": "53% on La and 31% on Ag"}]}, "r_pm_per_V": {"r33": 1.15, "r13": -0.56, "r51": 0.12}, "electrons_parts_pm_per_V": {"r33": 0.22, "r13": -0.4, "r51": -0.42}, "ions_parts_pm_per_V": {"r33": 0.93, "r13": -0.17, "r51": 0.54}, "refractive_indices_for_light_polarised": {"across c": 2.692, "along c": 2.62}}, "ground_state": {"method": "r²SCAN", "program": "dft", "energy_above_hull_meV_per_atom": 3, "magnetic_order": "none"}, "notes_on_the_results": {"notes": ["The electrons' response keeps r²SCAN's own gap, which is about 1.6 eV on its k-mesh, though a mesh can miss the band edges. The cell is clamped, as above its acoustic resonances, so the part that a piezoelectric strain adds is left out.", "The product n³r is largest for about the same light and field as r.", "The ratio of n³r to the clamped permittivity along the field is largest for about the same light and field as r."]}, "run_times": {"this_property": ["r²SCAN DFPT Raman tensors and χ⁽²⁾ with their ground state (8 atoms, 108 k-points, 324-point k-mesh for the density and further k-points of its own for the field's response): 5.1 min on 16 vCPUs (AMD EPYC).", "r²SCAN DFPT Γ-point phonons, permittivity and Born charges with their ground state (8 atoms, 100 k-points, further k-points of its own for the field's response): 39 s on 16 vCPUs (AMD EPYC).", "Together these used 92 vCPU-minutes."]}}